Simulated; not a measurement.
{"formula": "IrO2", "space_group": "P4_2/mnm", "property": "phonon spectrum", "method": {"name": "harmonic phonons by finite displacements in r²SCAN", "program": "The DFT code for the forces and phonopy 4.13 for the interpolation, with our own scripts for the force constants and sums", "known_error": "In our tests on crystals that r²SCAN makes metals without moments, the entropy at 298 K was typically 2% from the measured one and at worst 13% too low (13 crystals), the highest optical frequency at Γ, without any longitudinal shift, typically 4% and at worst 14% (14), and the zone's boundary wasn't tested."}, "notes": ["The force constants are from frozen waves at 7 distinct wavevectors, on a superlattice that is at least 10 Å across.", "The electrons are smeared by 0.15 eV, which weakens any anomaly that comes from the Fermi surface.", "The sums over the modes are given whether or not the crystal survives to each temperature, and leave out anharmonicity, thermal expansion and the electrons' part.", "The k-points can move a metal's low modes far: in our tests a denser mesh raised one by half in one metal, and made a large imaginary one real in another.", "An instability that the Fermi surface causes between the calculated wavevectors could be missed, as could a weak one to a uniform strain.", "The Debye temperature is that of a Debye spectrum with the same mean frequency, and can lie far from the usual one, which rests on the sound waves.", "The dispersion's lines are in the reciprocal axes of the conventional cell, and run from Γ up to the wave that doubles the primitive cell. A point with * is interpolated, which is least sure for the lowest branches, and can make a real mode imaginary.", "The values leave out spin–orbit coupling."], "caution": "Some of these results are doubtful; see the notes after them.", "structure": {"cell": {"a": 4.487, "c": 3.162}, "sites": [["Ir", "2a", 0, 0, 0], ["O", "4f", 0.3086, 0.3086, 0]], "relaxed_in": "r²SCAN", "starting_structure": "a measured one from the Crystallography Open Database"}, "values": {"has_imaginary_modes": false, "highest_frequency_cm-1": 775, "optical_frequencies_at_gamma_cm-1": [179, 182, 236, 236, 381, 391, 391, 570, 570, 691, 708, 729, 743, 743, 755], "frequencies_at_zone_boundary_cm-1": {"M": [96, 96, 131, 131, 221, 221, 273, 273, 419, 419, 556, 556, 697, 697, 742, 742, 749, 749], "X": [126, 126, 147, 147, 178, 178, 313, 313, 400, 400, 603, 603, 631, 631, 732, 732, 742, 742], "Z": [174, 174, 195, 195, 294, 294, 320, 320, 368, 368, 583, 583, 646, 646, 658, 658, 769, 769], "A": [176, 176, 182, 182, 286, 286, 336, 336, 348, 348, 594, 594, 651, 651, 655, 655, 770, 770], "R": [183, 183, 197, 197, 286, 286, 288, 288, 389, 389, 615, 615, 649, 649, 673, 673, 765, 765]}, "dispersion_cm-1": {"(ζ, 0, 0)": {"ζ = 0": [0, 0, 0, 179, 182, 236, 236, 381, 391, 391, 570, 570, 691, 708, 729, 743, 743, 755], "ζ = 1/8*": [30, 41, 51, 179, 183, 232, 240, 372, 392, 396, 571, 572, 685, 701, 729, 742, 742, 754], "ζ = 1/4*": [62, 81, 98, 170, 184, 222, 256, 357, 394, 401, 575, 579, 667, 682, 729, 738, 741, 750], "ζ = 3/8*": [94, 117, 139, 152, 173, 203, 284, 338, 397, 402, 587, 594, 643, 654, 730, 735, 741, 746], "ζ = 1/2": [126, 126, 147, 147, 178, 178, 313, 313, 400, 400, 603, 603, 631, 631, 732, 732, 742, 742]}, "(ζ, ζ, 0)": {"ζ = 0": [0, 0, 0, 179, 182, 236, 236, 381, 391, 391, 570, 570, 691, 708, 729, 743, 743, 755], "ζ = 1/8*": [28, 43, 86, 177, 187, 222, 248, 365, 396, 397, 564, 583, 674, 700, 729, 740, 743, 753], "ζ = 1/4*": [55, 85, 157, 160, 182, 204, 266, 333, 405, 407, 555, 612, 635, 694, 731, 737, 743, 751], "ζ = 3/8*": [81, 118, 127, 140, 205, 217, 273, 294, 414, 416, 554, 573, 675, 695, 737, 739, 747, 751], "ζ = 1/2": [96, 96, 131, 131, 221, 221, 273, 273, 419, 419, 556, 556, 697, 697, 742, 742, 749, 749]}, "(0, 0, ζ)": {"ζ = 0": [0, 0, 0, 179, 182, 236, 236, 381, 391, 391, 570, 570, 691, 708, 729, 743, 743, 755], "ζ = 1/8*": [42, 42, 101, 198, 209, 234, 234, 382, 382, 383, 571, 571, 682, 693, 727, 727, 739, 757], "ζ = 1/4*": [89, 89, 193, 228, 228, 237, 271, 358, 358, 387, 573, 573, 664, 674, 695, 695, 751, 762], "ζ = 3/8*": [139, 139, 216, 216, 264, 278, 329, 332, 332, 386, 578, 578, 649, 656, 669, 669, 762, 767], "ζ = 1/2": [174, 174, 195, 195, 294, 294, 320, 320, 368, 368, 583, 583, 646, 646, 658, 658, 769, 769]}}, "density_of_states": {"bin_width_cm-1": 40, "percent_of_modes": [0, 1, 3, 6, 11, 7, 4, 8, 5, 9, 2, 0, 0, 0, 7, 5, 11, 6, 11, 3]}, "mean_frequency_cm-1": 438, "mean_frequency_by_element_cm-1": {"Ir": 213, "O": 550}, "debye_temperature_of_the_mean_frequency_K": 839, "widest_gap_cm-1": 134, "branch_groups": [{"branches": 10, "range_cm-1": [0, 419], "kinetic_energy_percent": {"Ir": 57, "O": 43}}, {"branches": 8, "range_cm-1": [553, 775], "kinetic_energy_percent": {"O": 97}}], "zero_point_energy_meV_per_atom": 81.4, "vibrational_free_energy_meV_per_atom": {"50 K": 81, "100 K": 80, "200 K": 74, "298 K": 61, "600 K": -11, "1000 K": -159}, "vibrational_entropy_J_per_K_mol_atoms": {"50 K": 0.7, "100 K": 3.2, "200 K": 9.5, "298 K": 15.4, "600 K": 29.5, "1000 K": 41.3}, "isochoric_heat_capacity_J_per_K_mol_atoms": {"50 K": 1.7, "100 K": 6.0, "200 K": 12.7, "298 K": 17.1, "600 K": 22.3, "1000 K": 23.9}, "isochoric_specific_heat_at_298_K_J_per_g_K": 0.229, "mean_on_site_force_constant_N_per_m": {"Ir": 668, "O": 316}, "rms_displacement_along_one_axis_at_298_K_Å": {"Ir": 0.042, "O": 0.063}, "rms_displacement_along_one_axis_at_0_K_Å": {"Ir": 0.023, "O": 0.048}, "rms_displacement_by_axis_at_298_K_Å": {"Ir": {"c": 0.038, "perpendicular to c": 0.044}, "O": {"c": 0.054, "perpendicular to c": 0.067}}}, "measured": ["The measured highest Raman-active phonon that isn't an LO mode is about 752 cm⁻¹, by Raman scattering (quoted by Coughlin et al., Advanced Science, 2022).", "A measured frequency includes anharmonicity, which a harmonic one leaves out, and a mode that the measurement doesn't see can lie higher.", "Measured: heat capacity 57.3 J/(mol K) (298 K).", "Measured: heat capacity 19.11 J/(K·mol of atoms) (298 K).", "Measured: heat capacity 57.32 J/(mol K) (298 K).", "Measured: highest zone-centre phonon 752 cm⁻¹ (rutile, Raman scattering).", "Measured: highest zone-centre phonon 752 cm⁻¹ (rutile, A1g, highest of Raman-active modes only, Raman scattering).", "Measured: standard entropy 51 J/(mol K) (tetragonal, 298 K).", "Measured: standard entropy 51 J/(mol K), or 17 J/(K·mol of atoms) (tetragonal, 298 K)."], "ground_state": {"method": "r²SCAN", "program": "dft", "energy_above_hull_meV_per_atom": 0, "magnetic_order": "none"}, "notes_on_the_results": {"notes": ["The zone's boundary is listed only where a wave doubles the cell. The softest mode there has 91% of its kinetic energy on Ir, and moves the atoms mostly perpendicular to c. Ir moves furthest.", "It's calculated as a metal, without LO–TO splitting, so if the real crystal has a gap, the top of each band of modes may be too low."]}, "run_times": {"this_property": ["r²SCAN single point (6 atoms, 1,536 k-points): 4 s on 4 vCPUs (AMD EPYC).", "r²SCAN single point, 22 runs: from 11 s (6 atoms, 1,536 k-points) to 1.8 min (24 atoms, 384 k-points) on 16 vCPUs, summing to 16 min.", "phonopy, phonon spectrum and thermal properties from given force constants (6 atoms): 2 s on 4 vCPUs (AMD EPYC).", "phonopy, phonon density of states from given force constants (6 atoms): 2 s on 4 vCPUs (AMD EPYC).", "phonopy, phonon dispersion from given force constants (6 atoms): 2 s on 4 vCPUs (AMD EPYC).", "Together these used 4.2 vCPU-hours."]}}